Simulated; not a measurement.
{"formula": "Tb12Os5C15", "space_group": "P-62m", "property": "magnetic ground state among collinear orders", "method": {"name": "r²SCAN", "program": "our DFT code", "known_error": "On metals with no moment on V to Ni or in an f shell in our tests, it told rightly whether a magnet has a net moment or is an antiferromagnet in 4 of 7, gave moments to 7 of 18 that have no magnetic order, and made weak magnets' moments several times too large. Its competing phases and elements may have used any of our builds. Put on one zero, their energies agreed within 0.13 meV per atom in nine of ten, but about one magnetic run in fifty ended in another state."}, "notes": ["The moments are spins alone, and a site's is that within a sphere whose radius is about 0.4 of its atom's shortest bond.", "A label such as Os1 counts that element's sites, in the structure's order.", "The values with spin–orbit coupling rest on a further run, with no atom moved and the spins started along c. All the others leave it out. That run, and the one without it on the same k-points, are VASP's in r²SCAN, since our DFT code can't add it with our PAW files that hold 4f electrons in the core. VASP's hold them there too.", "The polarisation is averaged over about 0.1 eV.", "Tb is calculated as trivalent, with its 4f electrons held in the core, so their moment and levels are left out. Its PAW file is pslibrary's, regenerated with an added f projector that was set by agreement with VASP.", "The ground state's values with spin–orbit coupling are our DFT code's without it, plus the changes that VASP finds in r²SCAN, since our DFT code can't add it with our PAW files that hold 4f electrons in the core."], "caution": "Some of these results are doubtful; see the notes after them.", "structure": {"cell": {"a": 10.713, "c": 5.101}, "sites": [["Tb", "3f", 0.2064, 0, 0], ["Tb", "3f", 0.5656, 0, 0], ["Tb", "6k", 0.1839, 0.4559, 0.5], ["Os", "2c", "1/3", "2/3", 0], ["Os", "3g", 0.8392, 0, 0.5], ["C", "3g", 0.2068, 0, 0.5], ["C", "3g", 0.5408, 0, 0.5], ["C", "3g", 0.6651, 0, 0.5], ["C", "6j", 0.1855, 0.4697, 0]], "relaxed_in": "r²SCAN", "starting_structure": "a calculated one from the Materials Project"}, "values": {"magnetic_order_without_4f_moments": "ferromagnetic", "kind_of_order_is_decided_in_this_method": false, "net_moment_without_4f_moments_μB_per_formula_unit": 1.36, "magnetisation_without_4f_moments_T": 0.031, "site_moments_without_4f_moments_μB": {"Os1": 0.04, "Os2": 0.04}, "spin_polarisation_at_fermi_level_percent_without_4f_moments": 7, "with_spin_orbit": {"net_spin_moment_without_4f_moments_μB_per_formula_unit": 0.88}, "without_it_on_the_same_k_points": {"net_spin_moment_without_4f_moments_μB_per_formula_unit": 1.87}}, "ground_state": {"method": "r²SCAN", "program": "our DFT code", "energy_above_hull_meV_per_atom": 0}, "notes_on_the_results": {"notes": ["The magnetic order is undecided, since a rougher run with opposed spins, which are slight within the atomic spheres, ended near or below parallel spins and wasn't followed up. The values are for the lowest of the other states. DFT often gives a metal weak moments, outside its 4f shells, that the real one lacks, so this one's may not be real. In the real crystal, ordered 4f spins can induce such weak moments, and set their order.", "No state is clearly lower than this one, of those found from nine collinear starts. One rougher run, whose opposed spins are slight within the atomic spheres, ended 1.4 meV per magnetic atom below parallel spins, and isn't counted among the other states. The atoms that count as magnetic here are 1/4 of the Tb and all of the Os.", "Its states at the Fermi level have no value with spin–orbit coupling, since the ground state and the further runs with it and without it don't all have the same net moment, which may or may not be the coupling's doing."]}}